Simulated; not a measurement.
{"formula": "FeUI6", "space_group": "C2/m", "property": "electric field gradients and quadrupole couplings", "method": {"name": "r²SCAN+U+rVV10 (U = 2.5 eV on Fe)", "program": "dft", "known_error": "In our tests on 74 crystals, none a known magnet or with a U, 83 quadrupole couplings lay typically 10% from the measured ones, but small ones can be far off, and in four salts with nearly degenerate d orbitals Fe's Mössbauer splittings were mostly 1.6 to 3 times too large."}, "notes": ["The gradients are for atoms at rest. Vzz is the tensor's principal value of largest size. A coupling is the size of eQVzz/h, for the isotope's tabulated quadrupole moment Q (Stone, IAEA, INDC(NDS)-0833, 2021). A site's number counts its element's sites in the structure's order.", "Spin–orbit coupling is left out, which can move the gradients at and beside U and I. In our tests it moved some heavy elements' by next to nothing, and Bi's in Bi₂Se₃ by over half.", "The gradients are those of the magnetic state, whose order, uneven filling of the orbitals or slight distortion can give a site a gradient or an asymmetry that the structure's symmetry forbids. Where it makes a site's atoms differ, the largest is given. An NQR line leaves out the hyperfine field of that order, which would split it.", "The remaining notes are on the crystal's structure and ground state.", "A partly filled 5f shell has several states in r²SCAN, and a calculation can end in one that is up to 0.1 eV per atom above the lowest, with another gap and another ranking of the magnetic orders.", "The ground state's moments on uranium are the spins alone, without the orbital moments that spin–orbit coupling brings. The real moments on uranium, and their order, may be quite different, or they may vanish.", "r²SCAN puts the filled 5f levels of uranium too high and the empty ones too low, so the real gap may be much wider than r²SCAN's, as it was by 1.5 to 2 eV in our tests of three dioxides.", "r²SCAN+U+rVV10 can choose the wrong magnetic order, or give one to a crystal that really has none."], "caution": "Some of these results are doubtful; see the notes after them.", "values": {"sites": {"Fe": {"Vzz_1e21_V_per_m2": -18.5, "asymmetry": 0.13}, "U": {"Vzz_1e21_V_per_m2": null}, "I1": {"Vzz_1e21_V_per_m2": -19.8, "asymmetry": 1.0, "isotope": "127I", "quadrupole_coupling_size_MHz": 330, "highest_NQR_line_MHz": 87.3}, "I2": {"Vzz_1e21_V_per_m2": -20.8, "asymmetry": 0.85, "isotope": "127I", "quadrupole_coupling_size_MHz": 346, "highest_NQR_line_MHz": 93.9}}}, "structure": {"cell": {"a": 7.294, "b": 12.597, "c": 6.945, "beta": 90.41}, "sites": [["Fe", "2a", 0, 0, 0], ["U", "2c", 0, 0, 0.5], ["I", "4i", 0.3247, 0, 0.7647], ["I", "8j", 0.164, 0.1615, 0.2338]], "relaxed_in": "r²SCAN+U+rVV10 (U = 2.5 eV on Fe)", "starting_structure": "a calculated one from the Alexandria database"}, "ground_state": {"method": "r²SCAN+U+rVV10", "program": "dft", "energy_above_hull_meV_per_atom": 0, "magnetic_order": "antiferromagnetic"}, "notes_on_the_results": {"notes": ["In 10²¹ V/m², Vzz comes out as +13.7 (asymmetry 0.66) at U. That isn't given as a value, since the f shell may be partly filled, and this calculation can't be relied on for which of its orbitals are filled.", "By Löwdin's projections, I1's p orbital along the axis of Vzz holds 1.83 electrons, and the two across it 1.70 each on average; I2's p orbital along the axis of Vzz holds 1.84 electrons, and the two across it 1.70 each on average. These counts move charge from anions to cations, so they compare only between sites with like neighbours, and to about 0.03 electron. In our tests an imbalance of under 0.2 electron followed the gradient poorly.", "Where the asymmetry is near 1, Vzz's sign and axis say little.", "The remaining notes are on the crystal's structure and ground state.", "The crystal's structure is within 0.1 Å of space group P-31m.", "The electrons with a U may settle in several states, and this is the lowest that a search found in this cell."]}, "run_times": {"this_property": ["r²SCAN+U+rVV10 single point with electric field gradients (16 atoms, 64 k-points, spin-polarised): 21 min on 16 vCPUs (AMD EPYC).", "r²SCAN+U+rVV10 single point (16 atoms, 64 k-points, spin-polarised): 16 min on 16 vCPUs (AMD EPYC).", "Together these used 9.8 vCPU-hours."]}}